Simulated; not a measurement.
{"formula": "CoNi3", "space_group": "Pmmn", "property": "magnetic ground state among collinear orders", "method": {"name": "r²SCAN", "program": "dft", "known_error": "On metals of V to Ni other than oxides and halides in our tests, it told rightly whether a magnet has a net moment or is an antiferromagnet in 82 of 96, made strong magnets' net moments 14% too large on average, and gave moments to 13 of 22 that have no magnetic order. Its competing phases and elements may have used any of our builds. Put on one zero, their energies agreed within 0.13 meV per atom in nine of ten, but about one magnetic run in fifty ended in another state."}, "notes": ["The moments are spins alone, and a site's is that within a sphere whose radius is about 0.4 of its atom's shortest bond.", "A label such as Ni1 counts that element's sites, in the structure's order.", "Moments that are too large can reverse the polarisation's sign, as they do in iron.", "r²SCAN puts the magnetic metals Cr, Fe and Co too low in energy beside many of their compounds, so one that has been made can seem unstable, most of all where that element is among its competing phases.", "In our tests r²SCAN made most magnetic metals' net moments too large, a few by over half. A weak moment can be several times too large, and even a large one may not be real."], "caution": "Some of these results are doubtful; see the notes after them.", "values": {"magnetic_order": "ferromagnetic", "kind_of_order_is_decided_in_this_method": true, "net_moment_μB_per_formula_unit": 4.12, "magnetisation_T": 1.14, "site_moments_μB": {"Co": 2.08, "Ni1": 0.77, "Ni2": 0.79}, "spin_polarisation_at_fermi_level_percent": -73, "list_of_orders": [{"order": "parallel spins", "energy_meV_per_magnetic_atom": 0}, {"order": "spins opposed in 2/3 of the Ni2–Ni2 pairs at 2.45 Å, none of the Co–Ni1 pairs at 2.45 Å, 1/4 of the Co–Ni2 pairs at 2.47 Å and none of the Co–Co pairs at 3.47 Å (0.5 to 0.7 μB on Ni)", "energy_meV_per_magnetic_atom": 79}, {"order": "spins opposed in 1/3 of the Ni2–Ni2 pairs at 2.45 Å, 1/4 of the Co–Ni1 pairs at 2.45 Å, 1/4 of the Co–Ni2 pairs at 2.47 Å and half of the Co–Co pairs at 3.47 Å (0.6 μB on Ni)", "energy_meV_per_magnetic_atom": 87}]}, "measured": ["Measured on CoNi3 (alloy, Fm-3m): ordered moment 1.9 μB (for Co, neutron diffuse scattering).", "Measured on Ni3Co (Fm-3m): ordered moment 1.9 μB (for Co, neutron diffraction).", "Measured on CoNi3 (alloy, Fm-3m): saturation moment per atom 0.9625 μB (magnetic induction).", "Measured on Co0.25Ni0.75 (alloy, fcc, Fm-3m): saturation moment per atom 0.876 μB (298 K).", "Measured on Ni3Co (Fm-3m): saturation moment per atom 0.9 μB (extrapolated to 0 K and infinite field, magnetic induction).", "Measured on Co0.25Ni0.75 (alloy, Fm-3m): saturation moment per atom 0.89 μB."], "structure": {"origin_choice": 2, "cell": {"a": 4.016, "b": 4.913, "c": 4.284}, "sites": [["Co", "2a", 0.25, 0.25, 0.1649], ["Ni", "2b", 0.25, 0.75, 0.161], ["Ni", "4e", 0.25, 0.0015, 0.6636]], "relaxed_in": "r²SCAN", "starting_structure": "a calculated one from the Alexandria database"}, "ground_state": {"method": "r²SCAN", "program": "dft", "energy_above_hull_meV_per_atom": 32}, "notes_on_the_results": {"notes": ["By their coarse meshes of k-points, the list's energies can be several meV off.", "The polarisation is averaged over about 0.1 eV, and is negative since it favours the minority spin.", "Another structure of this formula, one built by analogy with a form of CoPt₃, in space group R-3m, lies 16 meV per atom below the crystal.", "This is the lowest state found from 24 collinear starts. The list's distances and energies, per Co or Ni atom, are from rougher runs with fewer k-points, on the structure relaxed from parallel spins. With the two compared states relaxed and with the full k-points, the best other state lies 76 meV per Co or Ni atom higher. The list leaves out further states, from +92 up."]}}